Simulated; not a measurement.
{"formula": "La4PtN2Te2", "space_group": "C2/m", "property": "Bader charges", "method": {"name": "r²SCAN+rVV10, with Bader's analysis of the density", "program": "our DFT code", "known_error": "In our tests on over 100 crystals, our DFT code's and VASP's mean charges of an element differed by 0.01 e in the median, and by about 0.3 e at most, in perchlorates, where our DFT code's match a calculation with all the electrons."}, "notes": ["Sites are numbered by element in the order of the structure's list, and are given only where an element's atoms differ by 0.05 e or more.", "A Bader charge is not an oxidation state: in a salt it's usually smaller, and in an alloy it also counts how the atoms share the space.", "Our own script averages the atoms' charges, and gives any maximum of the density on a bond between two like atoms of a non-metal or metalloid to those atoms.", "The values leave out spin–orbit coupling.", "The remaining notes are on the crystal's structure and ground state.", "Without spin–orbit coupling, a narrow gap in r²SCAN+rVV10 of a compound of Sb, Te, Hg or Tl can be too wide as well as too narrow.", "With spin–orbit coupling a gap in r²SCAN+rVV10 is usually too narrow, so it needn't be nearer the real one than the gap without."], "structure": {"cell": {"a": 15.947, "b": 4.184, "c": 7.592, "beta": 109.61}, "sites": [["La", "4i", 0.2121, 0, 0.1589], ["La", "4i", 0.4625, 0, 0.2358], ["Pt", "2a", 0, 0, 0], ["N", "4i", 0.3274, 0, 0.0185], ["Te", "4i", 0.1299, 0, 0.5312]], "relaxed_in": "r²SCAN+rVV10", "starting_structure": "a calculated one from the Alexandria database"}, "values": {"mean_charges_e": {"La": 1.76, "Pt": -1.25, "N": -1.66, "Te": -1.23}, "charges_of_unlike_sites_e": {"La1": 1.84, "La2": 1.68}, "mean_basin_volumes_Å3": {"La": 21.9, "Pt": 30.7, "N": 16.7, "Te": 43.4}}, "ground_state": {"method": "r²SCAN+rVV10", "program": "our DFT code", "energy_above_hull_meV_per_atom": 65, "magnetic_order": "none"}, "run_times": {"this_property": ["Our DFT code, r²SCAN+rVV10 single point with Bader charges (9 atoms, 160 k-points): 34 s on 4 vCPUs (AMD EPYC)."]}}